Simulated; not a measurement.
{"formula": "Ag5Cr2F12", "space_group": "C2/m", "property": "phonon spectrum", "method": {"name": "harmonic phonons by finite displacements in r²SCAN+U", "program": "The DFT code for the forces and phonopy 4.13 for the interpolation, with our own scripts for the force constants and sums", "known_error": "In our tests of r²SCAN on magnetic insulators, mostly with a U, the highest optical frequency at Γ, without any longitudinal shift, was typically 1% from the measured one and at worst 35% (17 crystals), and the entropy, which lacks the spins' part, up to 22% too low (4)."}, "notes": ["The force constants are from frozen waves at 8 distinct wavevectors, on a superlattice that is at least 12 Å across.", "Its magnetic state has less symmetry than its space group, as has any distortion that comes with it, which can split modes, and where it makes two kinds of one named point, the softer is listed.", "The LO–TO splitting is from Born charges and ε∞ found by perturbation theory with PBEsol+U, on the crystal as relaxed in PBEsol+U, with a U of 5 eV on Ag and 2.8 eV on Cr, so the longitudinal modes and the highest frequency are less sure than the rest.", "The optical frequencies at Γ are without the shift of the longitudinal modes.", "The sums over the modes are given whether or not the crystal survives to each temperature, and leave out anharmonicity, thermal expansion and the spins' part.", "An instability between the calculated wavevectors could be missed, as could a weak one to a uniform strain.", "The Debye temperature is that of a Debye spectrum with the same mean frequency, and can lie far from the usual one, which rests on the sound waves.", "The dispersion's lines are in the reciprocal axes of the conventional cell, and run from Γ up to the wave that doubles the primitive cell. A point with * is interpolated, which is least sure for the lowest branches, and can make a real mode imaginary. At ζ = 0 the longitudinal modes have their shift for that direction. The moments make some equivalent directions unlike. Each line is only one of those, and its indices don't say which.", "Wavevectors q are in the reciprocal axes of the conventional cell.", "The remaining notes are on the crystal's structure and ground state.", "r²SCAN+U can choose the wrong magnetic order, or give one to a crystal that really has none."], "caution": "The crystal's structure or ground state is in some doubt; see the notes after the results.", "values": {"has_imaginary_modes": false, "highest_frequency_cm-1": 624, "optical_frequencies_at_gamma_cm-1": [39, 46, 47, 52, 68, 72, 75, 76, 76, 81, 87, 101, 102, 103, 111, 114, 124, 132, 153, 155, 156, 159, 161, 162, 178, 182, 203, 222, 226, 230, 231, 236, 242, 244, 269, 275, 286, 326, 330, 347, 364, 383, 387, 392, 414, 420, 442, 465, 524, 530, 534, 541, 557, 568], "highest_longitudinal_frequency_at_gamma_cm-1": 624, "frequencies_at_zone_boundary_cm-1": {"q = (1, 0, 0)": [24, 32, 41, 41, 46, 53, 56, 67, 69, 72, 78, 83, 90, 96, 99, 104, 104, 109, 117, 134, 137, 139, 140, 149, 152, 160, 164, 172, 194, 201, 222, 227, 227, 236, 241, 244, 254, 257, 275, 283, 324, 332, 356, 365, 384, 392, 399, 414, 424, 445, 465, 527, 530, 532, 541, 545, 613], "q = (0, 0, 1/2)": [26, 26, 28, 30, 54, 60, 62, 62, 67, 72, 76, 80, 85, 92, 102, 103, 108, 114, 114, 121, 136, 145, 150, 160, 161, 164, 176, 179, 179, 202, 224, 228, 229, 231, 241, 242, 244, 269, 274, 286, 327, 328, 347, 364, 386, 388, 392, 413, 420, 442, 465, 524, 533, 540, 546, 557, 584], "q = (1, 0, 1/2)": [34, 39, 40, 48, 52, 56, 57, 59, 66, 73, 87, 87, 90, 97, 99, 102, 107, 108, 116, 121, 137, 140, 140, 142, 158, 158, 166, 176, 191, 206, 220, 224, 226, 241, 241, 244, 251, 255, 273, 284, 324, 329, 356, 366, 388, 392, 401, 413, 423, 446, 462, 527, 530, 538, 540, 545, 609], "q = (1/2, 1/2, 0)": [36, 40, 47, 53, 53, 56, 56, 59, 69, 73, 80, 83, 85, 90, 103, 107, 115, 117, 121, 129, 138, 148, 149, 152, 155, 174, 187, 190, 196, 200, 219, 221, 223, 229, 231, 233, 273, 278, 289, 290, 295, 304, 323, 362, 379, 392, 404, 438, 455, 466, 479, 494, 517, 550, 552, 568, 573], "q = (1/2, 1/2, 1/2)": [38, 46, 47, 49, 51, 58, 62, 68, 75, 80, 80, 85, 93, 97, 99, 100, 108, 117, 122, 129, 136, 141, 149, 154, 164, 171, 188, 191, 196, 200, 217, 219, 223, 228, 229, 232, 268, 278, 290, 290, 300, 306, 318, 362, 378, 392, 405, 437, 455, 470, 483, 492, 514, 547, 550, 566, 572]}, "dispersion_cm-1": {"(ζ, 0, 0)": {"ζ = 0": [0, 0, 0, 39, 46, 47, 52, 69, 72, 75, 76, 76, 81, 87, 101, 103, 109, 111, 114, 124, 132, 153, 155, 157, 159, 161, 162, 182, 184, 203, 226, 227, 231, 236, 239, 242, 244, 269, 275, 286, 326, 330, 347, 364, 384, 392, 407, 414, 420, 442, 465, 524, 530, 534, 541, 557, 624], "ζ = 1/2*": [10, 24, 33, 44, 44, 58, 58, 61, 62, 72, 78, 80, 90, 91, 93, 99, 107, 109, 123, 129, 134, 141, 143, 155, 158, 167, 168, 174, 184, 204, 224, 227, 228, 237, 239, 244, 249, 262, 275, 285, 324, 332, 352, 365, 384, 392, 403, 413, 422, 444, 465, 525, 530, 534, 541, 551, 618], "ζ = 1": [24, 32, 41, 41, 46, 53, 56, 67, 69, 72, 78, 83, 90, 96, 99, 104, 104, 109, 117, 134, 137, 139, 140, 149, 152, 160, 164, 172, 194, 201, 222, 227, 227, 236, 241, 244, 254, 257, 275, 283, 324, 332, 356, 365, 384, 392, 399, 414, 424, 445, 465, 527, 530, 532, 541, 545, 613]}, "(0, ζ, 0)": {"ζ = 0": [0, 0, 0, 39, 46, 48, 52, 68, 72, 75, 76, 76, 81, 87, 101, 101, 103, 111, 118, 126, 132, 153, 156, 156, 159, 161, 162, 178, 184, 203, 222, 226, 230, 236, 240, 242, 244, 269, 275, 286, 326, 330, 364, 366, 383, 387, 392, 414, 430, 465, 505, 526, 530, 534, 541, 557, 568], "ζ = 1/2*": [35, 44, 46, 51, 52, 54, 57, 63, 67, 77, 77, 82, 87, 95, 97, 102, 119, 121, 124, 133, 135, 142, 150, 151, 154, 176, 185, 193, 195, 201, 214, 222, 223, 230, 230, 234, 273, 278, 287, 292, 293, 304, 323, 364, 379, 392, 405, 436, 457, 466, 479, 496, 518, 549, 553, 558, 579], "ζ = 1": [24, 32, 41, 41, 46, 53, 56, 67, 69, 72, 78, 83, 90, 96, 99, 104, 104, 109, 117, 134, 137, 139, 140, 149, 152, 160, 164, 172, 194, 201, 222, 227, 227, 236, 241, 244, 254, 257, 275, 283, 324, 332, 356, 365, 384, 392, 399, 414, 424, 445, 465, 527, 530, 532, 541, 545, 613]}, "(0, 0, ζ)": {"ζ = 0": [0, 0, 0, 39, 46, 47, 52, 72, 73, 75, 76, 81, 85, 87, 101, 103, 103, 111, 114, 124, 135, 153, 155, 159, 160, 161, 176, 182, 195, 203, 223, 226, 231, 236, 236, 242, 244, 269, 275, 286, 326, 330, 347, 364, 384, 388, 392, 414, 420, 442, 465, 524, 534, 541, 545, 557, 584], "ζ = 1/4*": [14, 15, 34, 39, 40, 50, 57, 66, 73, 74, 76, 81, 85, 95, 97, 104, 105, 107, 119, 129, 130, 151, 152, 160, 161, 162, 175, 180, 188, 202, 224, 226, 231, 232, 239, 242, 244, 269, 274, 286, 327, 329, 347, 364, 385, 388, 392, 413, 420, 442, 465, 524, 534, 541, 546, 557, 584], "ζ = 1/2": [26, 26, 28, 30, 54, 60, 62, 62, 67, 72, 76, 80, 85, 92, 102, 103, 108, 114, 114, 121, 136, 145, 150, 160, 161, 164, 176, 179, 179, 202, 224, 228, 229, 231, 241, 242, 244, 269, 274, 286, 327, 328, 347, 364, 386, 388, 392, 413, 420, 442, 465, 524, 533, 540, 546, 557, 584]}}, "density_of_states": {"bin_width_cm-1": 40, "percent_of_modes": [4, 15, 13, 12, 7, 11, 6, 4, 4, 6, 4, 3, 3, 6, 2, 0]}, "mean_frequency_cm-1": 232, "mean_frequency_by_element_cm-1": {"Ag": 95, "Cr": 330, "F": 273}, "debye_temperature_of_the_mean_frequency_K": 446, "widest_gap_cm-1": 6, "branch_groups": [{"branches": 47, "range_cm-1": [0, 407], "kinetic_energy_percent": {"F": 61, "Ag": 32}}, {"branches": 10, "range_cm-1": [413, 624], "kinetic_energy_percent": {"F": 74, "Cr": 26}}], "zero_point_energy_meV_per_atom": 43.2, "vibrational_free_energy_meV_per_atom": {"50 K": 42, "100 K": 38, "200 K": 21, "298 K": -7, "600 K": -131, "1000 K": -353}, "vibrational_entropy_J_per_K_mol_atoms": {"50 K": 4.5, "100 K": 11.3, "200 K": 22.5, "298 K": 30.7, "600 K": 46.9, "1000 K": 59.3}, "isochoric_heat_capacity_J_per_K_mol_atoms": {"50 K": 7.0, "100 K": 13.0, "200 K": 19.2, "298 K": 21.8, "600 K": 24.0, "1000 K": 24.6}, "isochoric_specific_heat_at_298_K_J_per_g_K": 0.475, "mean_on_site_force_constant_N_per_m": {"Ag": 83, "Cr": 440, "F": 108}, "rms_displacement_along_one_axis_at_298_K_Å": {"Ag": 0.141, "Cr": 0.111, "F": 0.152}, "rms_displacement_along_one_axis_at_0_K_Å": {"Ag": 0.048, "Cr": 0.043, "F": 0.07}, "rms_displacement_by_axis_at_298_K_Å": {"Ag": {"a": 0.128, "b": 0.136, "c": 0.161}, "Cr": {"a": 0.115, "b": 0.087, "c": 0.125}, "F": {"a": 0.148, "b": 0.13, "c": 0.177}}}, "structure": {"cell": {"a": 12.905, "b": 6.003, "c": 7.413, "beta": 108.7}, "sites": [["Ag", "2a", 0, 0, 0], ["Ag", "4i", 0.3014, 0, 0.6885], ["Ag", "4i", 0.2879, 0, 0.1035], ["Cr", "4h", 0, 0.2507, 0.5], ["F", "4i", -0.005, 0, 0.3326], ["F", "4i", 0.5047, 0, 0.6722], ["F", "8j", 0.131, 0.2361, 0.0569], ["F", "8j", 0.153, 0.2606, 0.5739]], "relaxed_in": "r²SCAN+U (U = 1 eV on Cr)", "starting_structure": "a calculated one from the Alexandria database"}, "ground_state": {"method": "r²SCAN+U", "program": "dft", "energy_above_hull_meV_per_atom": 51, "magnetic_order": "antiferromagnetic"}, "notes_on_the_results": {"notes": ["The zone's boundary is listed only where a wave doubles the cell. The softest mode there has 67% of its kinetic energy on Ag, 20% on F and 12% on Cr, and moves the atoms mostly along c.", "The forces are those of its calculated antiferromagnetic order at 0 K.", "The remaining notes are on the crystal's structure and ground state.", "The crystal has moments on Ag, which has no U, and in our tests on such compounds the gap in r²SCAN+U was typically a third of HSE06's."]}, "run_times": {"this_property": ["r²SCAN+U single point, 273 runs (spin-polarised): from 2.3 min (38 atoms, 144 k-points) to 26 min (76 atoms, 72 k-points) on 16 vCPUs, summing to 28 h.", "PBEsol+U single point, 3 runs (38 atoms, spin-polarised): from 12 s (18 k-points) to 32 s (80 k-points) on 16 vCPUs (AMD EPYC), summing to 56 s.", "PBEsol+U search for the lowest filling of the orbitals (38 atoms, 4 k-points, spin-polarised, light settings): 58 s on 4 vCPUs (AMD EPYC).", "PBEsol+U relaxation (38 atoms, 18 k-points, spin-polarised, 7 steps): 30 s on 16 vCPUs (AMD EPYC).", "PBEsol+U single point with band energies, 2 runs (38 atoms, 80 k-points, spin-polarised): 99 s (bands at 104 k-points) and 1.8 min (bands at 76 k-points) on 16 vCPUs (AMD EPYC).", "PBEsol+U DFPT permittivity and Born charges with their ground state (38 atoms, 48 k-points, further k-points of its own for the field's response, spin-polarised): 4.9 min on 16 vCPUs (AMD EPYC).", "phonopy, phonon spectrum and thermal properties from given force constants (19 atoms): 27 s on 4 vCPUs (Intel Xeon).", "phonopy, phonon density of states from given force constants (19 atoms): 9 s on 4 vCPUs (Intel Xeon).", "phonopy, phonon dispersion from given force constants (19 atoms): 2 s on 4 vCPUs (Intel Xeon).", "Together these used 455 vCPU-hours."]}}